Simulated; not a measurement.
{"formula": "Ba5SiO4Br6", "space_group": "C2/c", "property": "surface energy and band edges", "of": {"face": "(1 1 0)", "termination": "half a plane of Br, with Br at 0.13 Å and Ba at 0.67 Å beneath it as cut"}, "method": {"name": "r²SCAN+rVV10 on a slab, with HSE06 for the band edges that are marked so", "program": "dft", "known_error": "In our tests on ten faces, ionisation energies were on average 0.4 eV off in HSE06 and 0.8 in r²SCAN, and up to 1.1 and 1.7 too low (MgO), and seven faces' affinities 0.3 and 0.4 eV off on average, and up to 0.9 and 1.2; the surface energy is untested."}, "notes": ["The band edges are the crystal's own, and leave out the face's states in the gap.", "The cut leaves half of one plane on each side, and a face that ends in a whole plane can have very different values.", "The cut breaks 15.8 Ba–Br (3.23 to 3.74 Å) bonds per nm², for the two new faces together.", "The slab is bare and stoichiometric. A learned potential (PET-OMat) chose its cut and starting positions, from which r²SCAN+rVV10 relaxed it, with its middle held. A reconstruction may have been missed.", "The remaining notes are on the crystal's structure and ground state.", "The gap in r²SCAN+rVV10 is typically 20 to 30% too narrow, by our tests."], "caution": "Some of these results are doubtful; see the notes after them.", "structure": {"cell": {"a": 9.69, "b": 15.154, "c": 12.073, "beta": 105.18}, "sites": [["Ba", "4e", 0, 0.7095, 0.25], ["Ba", "8f", 0.0501, 0.122, 0.4839], ["Ba", "8f", 0.1598, 0.4242, 0.1349], ["Si", "4e", 0, 0.9251, 0.25], ["O", "8f", 0.0773, 0.0195, 0.8658], ["O", "8f", 0.1185, 0.1402, 0.7158], ["Br", "4c", 0.25, 0.25, 0], ["Br", "4e", 0, 0.2564, 0.25], ["Br", "8f", 0.134, 0.3496, 0.5507], ["Br", "8f", 0.1879, 0.4678, 0.8675]], "relaxed_in": "r²SCAN+rVV10", "starting_structure": "a calculated one from the Materials Project", "slab": {"atoms": 192, "thickness_A": 23.9, "surface_cell": {"a": 12.07, "b": 17.99, "gamma": 81.9}}}, "values": {"surface_energy_J_per_m2": 0.38, "ionisation_energy_eV": 6.17, "electron_affinity_eV": 1.09, "ionisation_energy_hse06_eV": 6.68, "electron_affinity_hse06_eV": 0.89, "gap_at_face_eV": 4.47, "filled_surface_states_above_valence_top_eV": 0.17, "empty_surface_states_below_conduction_bottom_eV": 0.45, "tensile_surface_stress_averaged_over_directions_N_per_m": 0.5, "outer_atoms_move_out_from_slab_middle_A": {"Br": -0.04}}, "ground_state": {"method": "r²SCAN+rVV10", "program": "dft", "energy_above_hull_meV_per_atom": 0, "magnetic_order": "none"}, "notes_on_the_results": {"notes": ["Another cut of this face, which the learned potential puts about as low or lower, wasn't calculated to the end or failed a check."]}, "run_times": {"this_property": ["The learned potential PET-OMat, first guess at the structure, which DFT may not use (32 atoms): 13 s on 4 vCPUs (AMD EPYC).", "The learned potential PET-OMat, screening and relaxations of candidate slabs, 3 runs (at most 128 atoms): from 2.5 min (1 face) to 16 min (15 faces) on 16 vCPUs (Intel Xeon), summing to 22 min.", "r²SCAN+rVV10 single point, 18 runs: from 16 s (32 atoms, 24 k-points) to 12 min (32 atoms, 345 k-points) on 16 vCPUs, summing to 44 min.", "r²SCAN+rVV10 single point (192 atoms, 15 k-points, cell with vacuum): 8.2 min on 32 vCPUs (AMD EPYC).", "r²SCAN+rVV10 relaxation in a fixed cell, 6 runs (2 k-points, cell with vacuum): from 48 s (64 atoms, 8 steps) to 4.8 min (192 atoms, 7 steps) on 16 vCPUs, summing to 13 min.", "r²SCAN+rVV10 single point with band energies, 4 runs: from 11 s (32 atoms, 12 k-points, bands at 1 k-point) to 17 min (192 atoms, 4 k-points, bands at 14 k-points, cell with vacuum) on 16 vCPUs, summing to 29 min.", "r²SCAN+rVV10 single point with band energies (32 atoms, 8 k-points, bands at 1 k-point): 33 s on 4 vCPUs (Intel Xeon).", "HSE06 single point with band energies (32 atoms, 8 k-points, bands at 1 k-point): 25 s on 32 vCPUs (AMD EPYC).", "HSE06 single point, 3 runs (cell with vacuum): from 85 s (64 atoms, 2 k-points) to 2.8 min (128 atoms, 1 k-point) on 16 vCPUs (AMD EPYC), summing to 6.8 min.", "Together these used 36 vCPU-hours.", "These runs were for 5 cuts of its faces together."]}}